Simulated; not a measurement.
{"formula": "TiSe2", "space_group": "R-3m", "property": "optical response and colour of a metal", "method": {"name": "r²SCAN+rVV10", "program": "dft", "known_error": "In our tests on 21 metals, its reflectance near 633 nm missed the measured one by 4 percentage points in the median, but by 19 to 28 in copper, TiN and AuAl₂, and in an earlier test by 38 in VN."}, "notes": ["The spectrum is that of independent particles, without local fields or spin–orbit coupling. The free electrons' damping isn't calculated, but taken as 0.1 eV. The transitions between bands are smeared by 0.1 eV, and their lifetimes, which would smooth peaks and dips, are left out.", "A reflectance is a flat surface's at normal incidence, and the colour is that of its mirror reflection in daylight. They and ε are means over polarisations. The film is free-standing and has that mean ε, and the sunlight is AM1.5G. The sphere is far smaller than the wavelength, and a value for a range is a mean over photon energy. The dip is the lowest clear local minimum from 390 to 750 nm, and its place is only rough.", "Local fields would change ε most for light polarised perpendicular to its layers.", "The lowest plasmon is taken as the first energy at which ε₁ rises through zero with an ε₂ under 2, or under 5 if that zero is sharp. The strongest peak of energy loss can lie far higher."], "caution": "The crystal's structure or ground state is in some doubt; see the notes after the results.", "values": {"unscreened_plasma_energy_of_free_electrons_eV": 1.59, "least_unscreened_plasma_energy_over_polarisations_eV": 0.45, "polarisation_of_plasmon_and_onset": "across c", "lowest_plasmon_eV": 6.86, "interband_onset_eV": 0.42, "reflectance_percent": {"450 nm": 27, "550 nm": 28, "633 nm": 46, "650 nm": 48}, "permittivity_at_633_nm": {"ε1": -1.5, "ε2": 7.5}, "dip_in_reflectance": {"wavelength_nm": 500, "reflectance_percent": 20}, "interband_ε2": {"0.5 eV": 2.7, "0.75 eV": 10, "1 eV": 12, "1.25 eV": 12, "1.5 eV": 31, "2 eV": 6.8, "3 eV": 5.2, "5 eV": 7.4}, "plasmonic_quality_−ε1/ε2_at_633_nm": 0.2, "colour_CIELAB": {"L*": 62, "a*": 19, "b*": 8, "C*": 21}, "sunlight_absorbed_by_an_opaque_piece_percent": 60, "daylight_through_a_10_nm_film_percent": 62, "width_of_hyperbolic_range_eV": 0.02, "absorption_of_a_small_sphere_in_water_um2_per_um3": {"400 to 700 nm": 16, "700 to 1350 nm": 3.9}, "mean_interband_ε2_from_800_to_2500_nm": 13}, "measured": ["Measured on TiSe2 (P-3m1): plasma energy 0.992 eV (single crystal, in the basal plane, 300 K, Drude-Lorentz fit to infrared reflectance)."], "structure": {"cell": {"a": 3.541, "c": 20.071}, "sites": [["Ti", "3a", 0, 0, 0], ["Se", "6c", 0, 0, 0.4091]], "relaxed_in": "r²SCAN+rVV10", "starting_structure": "a calculated one from the Alexandria database"}, "ground_state": {"method": "r²SCAN+rVV10", "program": "dft", "energy_above_hull_meV_per_atom": 30, "magnetic_order": "none"}, "notes_on_the_results": {"notes": ["The free electrons' plasma energy is 1.59 eV (1.9 across c and 0.4 along c). The plasmon is given for light polarised across c, where the crystal conducts best. That polarisation's ε₁ first rises through zero at 0.38 eV, but with an ε₂ of 6.8 that is too damped to count as a plasmon. The lowest zero that is sharp, or has little loss, is the plasmon at 6.86 eV. By axis, the lowest plasmons are: 6.86 eV (a zero at 0.38 eV is too damped) across c and none under 8 eV (a zero at 5.13 eV is too damped) along c.", "Up to 8 eV, the mean ε₂ of the transitions between bands has local peaks of 32 at 1.5 eV and 11 at 4.0 eV. For light polarised across c, the ε₂ of the transitions between bands first reaches 1 at 0.42 eV. A clear window, in which it stays under 1 just above the plasmon, is looked for only where the plasmon lies under 5 eV.", "At 633 nm, by axis, ε is −5.2 + 8.6i across c and 6.0 + 5.3i along c. Depending on the polarisation, it reflects 56% across c and 26% along c, a contrast of 30 points.", "Between 0.5 and 5 eV, a small sphere of it in water absorbs with its most prominent peak at 2.16 eV, where its cross-section for each volume is 28 μm² per μm³ and ε is −1.5 + 5.5i for the polarisation that absorbs most. By 5 eV that cross-section has risen further, to 67. The sphere's plasmon needs ε₁ near −3.5 and a small ε₂.", "From 5.79 eV to 6.85 eV, ε₁ is negative for one polarisation and positive for another, and that is the widest of several such stretches. But to count as hyperbolic it has to be larger in size than ε₂ in both, and no such range is 0.05 eV wide. Within that stretch it comes nearest at 6.60 eV, where ε is −0.75 + 1.5i across c and 1.8 + 3.9i along c.", "The remaining notes are on the crystal's structure and ground state.", "The crystal lies 30 meV per atom above another structure of this formula, in space group P-3m1."]}, "run_times": {"this_property": ["r²SCAN+rVV10 single point with independent-particle optics (3 atoms, 864 k-points, 26 empty bands): 9.7 min on 4 vCPUs (AMD EPYC)."]}}